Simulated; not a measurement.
{"formula": "Ba4Ti3O10", "space_group": "Fmm2", "property": "point defect", "of": {"defect": "interstitial H"}, "method": {"name": "r²SCAN supercell at one k-point, searched from several starting structures in PBEsol, relaxed in VASP, given its energies by single points in our DFT code, corrected for its size, and set against HSE06's band edges", "program": "VASP 6.6.1 for the supercells' structures, with our DFT code for their energies, our DFT code for the band edges and the permittivity, and pydefect 0.10.1 for the correction", "known_error": "Hydrogen's levels were 0.07 eV from measured ones on average in eight semiconductors, though in wide gaps it came out deep where a shallow state is also seen; formation energies were 0.5 eV off for Schottky and Frenkel pairs, nearly all in halides, and a like calculation of neutral oxygen vacancies was 0.8 eV off. All those tests but the oxygen vacancies' had VASP's energies for the supercells, and not our DFT code's. The cells weren't relaxed again in our DFT code, which would usually change the energies only slightly."}, "notes": ["Charges from +1 to −1 were calculated, in a supercell of 85 atoms whose images lie 9.0 Å apart. There, at one mean-value k-point, away from Γ, VASP relaxed eleven defect structures with PBEsol, and then, with r²SCAN, the best at each charge that the defect held. A relaxation stops, often at its first step in the second functional, once it is predicted to gain under 4 meV more in the first or 8 meV in the second, and that gain is counted. One that runs out of steps may have up to 50 meV left. The size correction (after Kumagai and Oba) uses a static permittivity of 29 to 44 by axis.", "Only its likeliest places were calculated, so a lower one may have been missed. Only the nearest neighbours are listed, so longer bonds may be left out. In such a compound of Ti, HSE06's gap may be too wide as well as too narrow, and the levels' depths err with it. The edges' error also passes into the formation energies of charged states, and of those with a shallow or localised carrier.", "The remaining notes are on the crystal's structure and ground state.", "The gap in r²SCAN is typically 20 to 30% too narrow, by our tests."], "structure": {"cell": {"a": 5.701, "b": 29.168, "c": 5.722}, "sites": [["Ba", "8c", 0, 0.0677, 0], ["Ba", "8c", 0, 0.2016, 0.0016], ["Ti", "4a", 0, 0, 0.4855], ["Ti", "8c", 0, 0.1374, 0.4879], ["O", "8c", 0, 0.068, 0.5158], ["O", "8c", 0, 0.2036, 0.5152], ["O", "8d", 0.244, 0, 0.2691], ["O", "16e", 0.2446, 0.1369, 0.2669]], "relaxed_in": "r²SCAN", "starting_structure": "a calculated one from the Materials Project"}, "values": {"host_band_gap_eV": 3.84, "stable_charges": [1, -1], "transition_levels": [{"charges": "+1/-1", "above_valence_band_eV": 3.23, "below_conduction_band_eV": 0.61}], "formation_energy_with_fermi_level_at_valence_band_top_eV": {"+1": -1.64, "-1": 4.82}, "formation_energy_with_fermi_level_in_mid_gap_eV": 0.28, "growth_for_these_energies": {"favours_the_defect": "most", "chemical_potentials_from_elements_at_0_K_eV": {"H": -0.71}, "in_equilibrium_with": ["H₂ gas at 1000 K and 1 bar"]}}, "ground_state": {"method": "r²SCAN", "program": "our DFT code", "energy_above_hull_meV_per_atom": 3, "magnetic_order": "none"}, "notes_on_the_results": {"notes": ["Aligned by the mean electrostatic potential, HSE06's valence-band top lies 0.72 eV below r²SCAN's, and its conduction-band bottom 0.43 eV above r²SCAN's, whose gap is 2.69 eV with the supercell's settings. Unless it is said below, a deep level stays put while those edges move, so its depth changes by that edge's shift.", "The formation energies and levels are from single points in our DFT code with r²SCAN, at the same k-point, on the structures that VASP relaxed: the perfect cell's and the defect's at charges of +1, 0 and −1, and also as the trapped electron distorts it. The elements' energies are our DFT code's too, as the chemical potentials are. The structures, the spins, the orbitals that decide which states count and the relaxation that follows a capture are VASP's. So are r²SCAN's own gap and band edges above.", "The level (+1/−1) takes more than one electron at once (negative U), and there the charge 0 lies 0.22 eV higher with its electron self-trapped (and its self-interaction taken out).", "At a charge of +1, it has 1 O at 0.97 Å. At a charge of −1, it has 4 Ba at 2.41 Å and 4 O at 2.58 to 2.62 Å.", "The following capture's numbers are only for information, and aren't settled, since one of its two states is never stable. At a charge of 0 the defect can capture a hole from the valence-band top, which frees 3.45 eV. The atoms then move, by 2.1 amu^½ Å in mass-weighted distance, and give 0.68 eV to phonons, so the emission peaks at 2.77 eV. Of that relaxation, 0.28 eV is the correction for the cell's size, mostly for the ions' polarisation beyond it. The motion and its forces are only those within the cell. By the forces that set off that motion, the phonons' mean energy is 58 meV, and so the Huang–Rhys factor is 12. That makes the band 0.47 eV wide at half its height in the cold, and 0.52 eV at 300 K. The two states' parabolas cross 2.8 eV up, which is the classical barrier to capture without light. Any error in HSE06's gap passes into these energies. This capture is at the level (+1/0), 3.45 eV above the valence-band top and 0.39 eV below the conduction-band bottom. That isn't among the levels above, since the state at a charge of 0 misses being stable by 0.22 eV where it comes nearest. In that state the electron traps itself. 36% of its orbital is on one Ti, with 55% in all on four more Ti nearby. The first Ti's 6 bonds to O, of 1.85 to 2.17 Å, change by between −0.08 and +0.15 Å.", "With the Fermi level at the valence-band top, the formation energy is 1.81 eV at a charge of 0. By these runs that charge is never stable.", "H₂ is taken as no richer than at 1000 K and 1 bar, and all else is at 0 K. Steam and hydrogen's other gaseous compounds are counted only as solids at 0 K, so in a crystal that hydrogen reduces easily the true formation energy is higher. With the Fermi level less than 1.64 eV above the valence-band top its energy is below zero, so it would form until it had pushed the Fermi level back."]}, "run_times": {"this_property": ["Our DFT code, r²SCAN single point, 6 runs: from 17 s (17 atoms, 40 k-points) to 70 s (86 atoms, 1 k-point, spin-polarised) on 4 vCPUs, summing to 4.0 min.", "Our DFT code, HSE06 single point with band energies (17 atoms, 49 k-points, bands at 4 k-points): 2.2 min on 16 vCPUs (AMD EPYC).", "Our DFT code, r²SCAN single point with band energies, 2 runs (17 atoms, 81 k-points): 24 s (bands at 4 k-points) and 32 s (bands at 15 k-points) on 4 vCPUs.", "Our DFT code, r²SCAN DFPT Γ-point phonons, permittivity and Born charges with their ground state (17 atoms, 60 k-points, further k-points of its own for the field's response): 45 s on 16 vCPUs (AMD EPYC).", "pydefect, finite-size charge corrections, 16 runs: 2 to 6 s each on 4 vCPUs (AMD EPYC), summing to 50 s.", "Its runs, timed or not, include those on the perfect crystal, and any on an element, but not those behind its hull of competing phases."]}}